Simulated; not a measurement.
{"formula": "Cu5SbCl12", "space_group": "C2/m", "property": "altermagnetism and spin splitting", "method": {"name": "r²SCAN+rVV10", "program": "dft", "known_error": "Its classing of a given order agreed with a second analysis for all 137 antiferromagnets in our tests, so it is as sure as the calculated order and structure."}, "notes": ["These values belong to the calculated collinear order, which may well not be the real one, and another order would have others.", "In the calculated order, spins are opposed in all of the Cu2–Cu2 pairs at 3.42 Å and in none of the Cu3–Cu3 pairs at 3.54 Å. An element's sites are numbered as they come in the structure. The real crystal's pattern can be another.", "The values leave out spin–orbit coupling.", "The remaining notes are on the crystal's structure and ground state.", "r²SCAN binds monovalent Cu in halides too weakly against divalent Cu and the metal, by 0.3 to 0.5 eV for each Cu atom in our tests against measurement. So it makes the real CuCl, CuBr and CuI unstable, and halides with less Cu too stable.", "The ground state's band edges weren't searched for again with spin–orbit coupling, so its gap with that may be too wide. The ground state's two gaps alone don't show whether spin–orbit coupling has inverted the bands.", "Without a U, the gap in r²SCAN+rVV10 of a compound with moments on an open d shell can be several times too narrow.", "r²SCAN+rVV10 can choose the wrong magnetic order, or give one to a crystal that really has none."], "caution": "The crystal's structure or ground state is in some doubt; see the notes after the results.", "structure": {"cell": {"a": 6.702, "b": 10.245, "c": 11.897, "beta": 104.04}, "sites": [["Cu", "2a", 0, 0, 0], ["Cu", "4g", 0, 0.333, 0], ["Cu", "4h", 0, 0.1728, 0.5], ["Sb", "2d", 0, 0.5, 0.5], ["Cl", "4i", 0.094, 0, 0.3884], ["Cl", "4i", 0.3329, 0, 0.8838], ["Cl", "8j", -0.093, 0.3165, 0.6312], ["Cl", "8j", 0.1684, 0.1661, 0.115]], "relaxed_in": "r²SCAN+rVV10", "starting_structure": "a calculated one from the Alexandria database"}, "values": {"is_altermagnet": false, "largest_spin_moment_within_a_sphere_μB": 0.56}, "ground_state": {"method": "r²SCAN+rVV10", "program": "dft", "energy_above_hull_meV_per_atom": 47, "magnetic_order": "antiferromagnetic", "kind_of_order_is_decided_in_this_method": false}, "notes_on_the_results": {"notes": ["It isn't an altermagnet, since a translation takes one spin's atoms to the other's, which makes the two spins' bands the same at every k-point. None of the orders that were searched is one.", "The remaining notes are on the crystal's structure and ground state.", "The crystal's relaxation moved far from the starting structure.", "The magnetic order is undecided, since the lowest states are too close to rank with confidence."]}}